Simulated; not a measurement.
{"formula": "Ni2RhZn4", "space_group": "I4/mmm", "property": "orbital make-up of the electronic states", "method": {"name": "r²SCAN, with Löwdin's projections of the states", "program": "our DFT code", "known_error": "In our tests on 61 crystals, our DFT code and VASP agreed within 0.05 eV on a centre and 1 point on a share nine times in ten, but another choice of orbitals often changes a share by 10 to 60% of itself, and typically moves a centre by 0.1 eV, or by 0.3 for an early metal's d and 0.7 for a metal's p."}, "notes": ["Our DFT code projects the states on free atoms' orbitals, made orthogonal by Löwdin's method, and our own script averages over energy, so counts and shares are approximate.", "A shell's centre is the mean energy of the middle 80% of its filled states, over all its element's atoms, and its marks are the means around their 10% and 90% points. Its count includes its share of the bonds, so a formally empty shell has one too.", "In our tests against measurement (in arXiv:1505.05245 and arXiv:2007.11150), r²SCAN put the d states of Zn and Cd 1.6 to 3.2 eV too high.", "Energies are from the Fermi level, and states are counted down to −12 eV, or −17 for Zn 3d. A shell may have gaps between its marks, so its centre is a mean and needn't be a level. Weight in a distant band can pull a mark far out, and the centre too.", "Densities of states are of both spins, and are converged to about 5%, except beside narrow peaks and in dips. Those at the Fermi level are averaged over about 0.1 eV, so beside a steep edge they take in its tail."], "caution": "Some of these results are doubtful; see the notes after them.", "values": {"filled_shells": {"Ni 3d": {"electrons_per_atom": 9.1, "centre_eV": -1.72, "lower_mark_eV": -3.3, "upper_mark_eV": -1.0}, "Rh 4d": {"electrons_per_atom": 8.8, "centre_eV": -2.79, "lower_mark_eV": -5.5, "upper_mark_eV": -1.2}, "Zn 3d": {"electrons_per_atom": 10.0, "centre_eV": -7.33, "lower_mark_eV": -7.8, "upper_mark_eV": -6.7}}, "states_at_the_fermi_level_per_eV_per_atom": 0.37, "mean_states_per_eV_per_atom_in_ranges_from_the_fermi_level": {"−1.5 to 0 eV": 1.03, "−0.3 to 0 eV": 0.33, "0 to 0.3 eV": 0.41, "0 to 1.5 eV": 0.35}, "shares_at_the_fermi_level_percent": {"Ni 3d": 39, "Rh 4d": 10, "Zn 3d": 1, "the rest": 50}, "states_at_the_fermi_level_per_eV_per_atom_of_its_element": {"Ni 3d": 0.51, "Rh 4d": 0.26, "Zn 3d": 0.01}}, "structure": {"cell": {"a": 5.706, "c": 5.845}, "sites": [["Ni", "4c", 0, 0.5, 0], ["Rh", "2a", 0, 0, 0], ["Zn", "8f", 0.25, 0.25, 0.25]], "relaxed_in": "r²SCAN", "starting_structure": "a calculated one from the Alexandria database"}, "ground_state": {"method": "r²SCAN", "program": "our DFT code", "energy_above_hull_meV_per_atom": 57, "magnetic_order": "none"}, "notes_on_the_results": {"notes": ["Within 1.5 eV of the Fermi level the density of states, per eV and atom and averaged over about 0.1 eV, is highest (2.62) at −1.20 eV. It stays above half of that from −1.93 to −1.02 eV, which reaches beyond those 1.5 eV. Within 1.5 eV of the Fermi level it is lowest (0.22) at −0.45 eV.", "The rest of the states lies in shells that aren't named, such as most elements' outer s, or in no orbital, as between the atoms. At the Fermi level it is so large that the named shells are a poor description. Most metals' empty p shells aren't projected on, so their neighbours' counts and shares take in part of that weight."]}, "run_times": {"this_property": ["Our DFT code, r²SCAN single point with density of states (7 atoms, 9×9×9 k-mesh, 16×16×16 k-mesh for the density of states): 15 s on 16 vCPUs (AMD EPYC)."]}}